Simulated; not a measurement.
{"formula": "Rb2CdSnCl6", "space_group": "R-3", "property": "refractive index and optical absorption", "method": {"name": "r²SCAN+rVV10 by independent particles, moved to HSE06's gap, without excitons, local fields, phonons or spin–orbit coupling", "program": "dft", "known_error": "In our tests on 54 crystals with direct gaps over 1.2 eV, it missed the refractive index measured below the gap by 3% on average, while Abbe numbers were about a quarter too high, and absorption near the edge was often only half the measured."}, "notes": ["The onsets share the error of HSE06's gap. In our tests on 31 oxides and halides of Zn, Cd, Ga, In, Ge, Sn or Sb, HSE06's gap was nearly always narrower than the measured one, by 0.55 eV on average.", "Coordinates of k are in the reciprocal axes of the conventional cell.", "The remaining notes are on the crystal's structure and ground state.", "The gap of a halide in r²SCAN+rVV10 is typically 25 to 35% too narrow, by our tests."], "structure": {"cell": {"a": 7.605, "c": 17.787}, "sites": [["Rb", "6c", 0, 0, 0.2463], ["Cd", "3a", 0, 0, 0], ["Sn", "3b", 0, 0, 0.5], ["Cl", "18f", 0.014, 0.4388, 0.749]], "relaxed_in": "r²SCAN+rVV10", "starting_structure": "a calculated one from the Alexandria database"}, "values": {"refractive_index_at_long_wavelengths": 1.89, "electronic_permittivity": 3.56, "refractive_index_at_589_nm": 1.97, "refractive_index_at_589_nm_by_polarisation": {"across c": 1.98, "along c": 1.94}, "birefringence_at_long_wavelengths": 0.031, "birefringence_at_589_nm": 0.034, "abbe_number": 13, "onset_of_direct_absorption_at_1_per_μm_eV": 3.61, "onset_above_band_gap_eV": 0.65, "onset_of_direct_absorption_at_10_per_μm_eV": 3.61, "direct_absorption_at_589_nm_per_μm": 0, "efficiency_of_an_ideal_solar_cell_0.5_μm_thick_by_direct_absorption_percent": 0.7}, "ground_state": {"method": "r²SCAN+rVV10", "program": "dft", "energy_above_hull_meV_per_atom": 33, "magnetic_order": "none"}, "notes_on_the_results": {"notes": ["Every transition is moved up by 0.56 eV, which makes the least direct gap 3.61 eV, as in HSE06. The band gap in HSE06 is 2.96 eV, and without phonons nothing is absorbed between the two.", "The transition across r²SCAN+rVV10's least direct gap, at the zone-boundary point k = (0.5, 0, 0.5), is allowed: its Kane energy 2|p|²/m is 2.80 eV, as a mean over polarisations (3.7 across c and 1.0 along c).", "Up to 11 eV, the mean ε₂, smoothed by 0.1 eV, has peaks of 4.1 at 3.8 eV, 2.7 at 5.7 eV, 3.6 at 6.7 eV and 4.6 at 9.8 eV.", "Sunlight (AM1.5G) offers 2.1 mA/cm² above the band gap of 2.96 eV, of which a film 500 nm thick on a mirror, with no reflection at its front, absorbs 0.3 by direct transitions. With only the radiative loss of a perfect absorber with that gap, a film's efficiency would be 0.7%. With so indirect a gap a real film also absorbs with a phonon's help, as silicon does, and could be far more efficient."]}, "run_times": {"this_property": ["HSE06 single point with band energies, 2 runs (10 atoms, 3×3×3 k-mesh): 12 s (bands at 1 k-point) and 18 s (bands at 3 k-points) on 16 vCPUs (Intel Xeon).", "r²SCAN+rVV10 single point with independent-particle optics (10 atoms, 4×4×4 k-mesh, 100 bands, k·p interpolation between the k-points): 55 s on 4 vCPUs (Intel Xeon).", "r²SCAN+rVV10 single point with independent-particle optics (10 atoms, 4×4×4 k-mesh, 1 k-point for the optics, 23 empty bands): 34 s on 4 vCPUs (Intel Xeon).", "Together these used 14 vCPU-minutes."]}}